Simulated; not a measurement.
{"formula": "CeSn3", "space_group": "Pm-3m", "property": "relaxed structure and ground state", "method": {"name": "HSEsol", "program": "dft", "in_general": "The crystal is relaxed with density functional theory in a plane-wave PAW code, using HSEsol, a hybrid of PBEsol with a quarter of exact exchange at short range, with spin. DFT starts from a learned potential's guess (PET-MAD or PET-OMat) where that lies near the starting structure, and from the starting structure too where the guess goes far. A few collinear magnetic orders are tried wherever a moment survives, and the relaxation keeps the starting symmetry unless such an order lowers it. All this is at 0 K, for perfectly ordered crystals, without zero-point energy, spin–orbit coupling, a Hubbard U or long-range dispersion forces. Here r²SCAN relaxes each crystal first and searches its magnetic orders. HSEsol then relaxes it again on a coarser k-mesh, and its energy is corrected to the usual mesh by the change that r²SCAN shows between the two. In HSE06, where we tested it, that leaves an error of about 2 meV per atom in an insulator, and up to 20 in a metal. Where both functionals give a crystal no moments and a gap of over 0.15 eV, and r²SCAN shows that the coarser mesh displaces its structure, that is corrected in the same way.", "caveats": ["Elemental Ce has several states of the f electrons in HSEsol, and we haven't checked that the lowest is found. So a formation energy is less sure than usual.", "HSEsol keeps HSE06's screening length, which HSE06's authors chose partly by its agreement with 13 solids' measured band gaps."]}, "notes": ["Ce's 4f electrons are in the valence. Functionals often place such levels poorly, and we haven't tested HSEsol on them.", "HSEsol began from r²SCAN's result, and ran on a coarser k-mesh. Its energy is corrected to the usual mesh by the change that r²SCAN shows between the two, which in a metal leaves it uncertain by 5 to 20 meV per atom.", "Elemental Ce has several states of the f electrons in HSEsol, and we haven't checked that the lowest is found. So a formation energy is less sure than usual."], "values": {"volume_Å3_per_atom": 25.87, "density_g_per_cm3": 7.96, "formation_energy_eV_per_atom": -0.64, "band_gap_eV": 0.0, "magnetic_order": "antiferromagnetic", "net_spin_moment_μB_per_formula_unit": 0.0, "largest_atomic_spin_moment_μB": 0.99}, "structure": {"cell": {"a": 4.695}, "sites": [["Ce", "1a", 0, 0, 0], ["Sn", "3c", 0, 0.5, 0.5]], "relaxed_in": "HSEsol", "starting_structure": "a measured one from the Crystallography Open Database", "before_relaxation": {"space_group": "Pm-3m", "cell": {"a": 4.711}, "sites": [["Ce", "1a", 0, 0, 0], ["Sn", "3c", 0, 0.5, 0.5]]}}, "measured": ["Measured at an unlisted temperature: a = 4.711 Å (Wyckoff, The Structure of Crystals, supplement to the second edition, 1935; COD 5910151). Cells that old were often given in kX units, and so may be 0.2% too short. The relaxed volume is 1.0% smaller."], "notes_on_the_results": {"notes": ["Relaxed CeSn₃: space group Pm-3m, 4 atoms in the primitive cell, 25.87 Å³ per atom, 7.96 g/cm³", "Neighbours: Ce has 12 Sn at 3.32 Å [cuboctahedron]. Sn has 4 Ce at 3.32 Å and 8 Sn at 3.32 Å [cuboctahedron].", "Formation energy: −0.640 eV per atom, from fcc Ce (space group Fm-3m, ferromagnetic in the lowest state that our search found in HSEsol) and grey Sn (space group Fd-3m).", "Magnetism: undecided, since HSEsol can't rank its best parallel and opposed orders. The results here are for the one that is antiferromagnetic, with no net moment. Spins are opposed in 2/3 of the Ce–Ce pairs at 4.69 Å and in 2/3 at 6.64 Å. The spins form alternating (110) layers, 3.3 Å apart. The moments within atomic spheres, whose radii are about 0.4 of each atom's shortest bond and so grow with it, are Ce ±0.99 μB. r²SCAN searched the magnetic orders from five collinear starts, and its best with opposed spins was then relaxed in HSEsol, as were parallel spins. In HSEsol it lies 3.2 meV per Ce below them, give or take 80 on these k-meshes, which is too little to rank them. The order that can't be ranked against this one has a net moment. In r²SCAN itself, the best order with opposed spins lies 0.8 meV per Ce above parallel spins.", "This order strains the crystal by up to 1.0%, which is averaged out in the structure above.", "r²SCAN had relaxed the crystal to 26.57 Å³ per atom.", "Band gap (HSEsol): none, so it is a metal."]}, "run_times": {"this_calculation": ["r²SCAN single point, 13 runs: from 6 s (4 atoms, 500 k-points, light settings) to 4.3 min (8 atoms, 432 k-points, spin-polarised) on 4 vCPUs, summing to 15 min.", "r²SCAN single point, 2 runs (8 atoms, 1,024 k-points, spin-polarised): 40 s to 1.7 min each on 16 vCPUs (AMD EPYC).", "r²SCAN relaxation (4 atoms, 500 k-points, spin-polarised, 5 steps): 51 s on 4 vCPUs (AMD EPYC).", "r²SCAN relaxation, 3 runs (spin-polarised): from 37 s (4 atoms, 2,048 k-points, 4 steps) to 93 s (8 atoms, 1,024 k-points, 5 steps) on 16 vCPUs (AMD EPYC), summing to 2.8 min.", "HSEsol single point, 4 runs (8 atoms, 128 k-points, spin-polarised): 2.8 to 8.4 min each on 16 vCPUs, summing to 27 min.", "PBEsol+U single point, 4 runs (8 atoms, 3×3×3 k-mesh, spin-polarised): 22 to 27 s each on 4 vCPUs (Intel Xeon), summing to 98 s.", "PBEsol+U search for the lowest filling of the orbitals, 2 runs (8 atoms, 3×3×3 k-mesh, spin-polarised, light settings): 30 to 49 s each on 4 vCPUs (Intel Xeon).", "HSEsol relaxation, 2 runs (8 atoms, 128 k-points, spin-polarised, 4 steps): 9.7 to 11 min each on 16 vCPUs (AMD EPYC).", "Together these used 15 vCPU-hours."]}}